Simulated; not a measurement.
{"formula": "TiNb3", "space_group": "P4/mmm", "property": "relaxed structure and formation energy", "method": {"name": "r²SCAN", "program": "dft", "known_error": "On alloys and other crystals with few anions or none in our tests, it missed measured formation enthalpies by 0.05 eV per atom and volumes by 1.5% on average. Its competing phases and elements may have used any of our builds. Put on one zero, their energies agreed within 0.13 meV per atom in nine of ten, but about one magnetic run in fifty ended in another state."}, "notes": ["A learned potential took the relaxation's first steps, and DFT finished it. No distortion of lower symmetry was looked for, except any that an order of spins or orbitals brings, so the crystal may be unstable against one.", "The hull is built from a list of measured and predicted phases of these elements, in the same method. Most of those were relaxed by a learned potential and then loosely by DFT, which in a few left the potential's cell as it was.", "In our tests the cohesive energies of 22 transition metals missed by 0.4 eV per atom on average, and a compound carries its elements' errors in proportion.", "The states at the Fermi level are averaged over about 0.1 eV.", "A label such as Nb1 counts that element's sites, in the structure's order.", "The formation energy is relative to ω-Ti (lower in r²SCAN than its usual form) and bcc Nb."], "caution": "Some of these results are doubtful; see the notes after them.", "structure": {"cell": {"a": 4.651, "c": 3.291}, "sites": [["Ti", "1a", 0, 0, 0], ["Nb", "1c", 0.5, 0.5, 0], ["Nb", "2e", 0, 0.5, 0.5]], "relaxed_in": "r²SCAN", "before_relaxation": {"source": "a calculated one from the Alexandria database", "space_group": "P4/mmm", "cell": {"a": 4.662, "c": 3.292}, "sites": [["Ti", "1a", 0, 0, 0], ["Nb", "1c", 0.5, 0.5, 0], ["Nb", "2e", 0, 0.5, 0.5]]}}, "values": {"formation_energy_eV_per_atom": 0.038, "energy_above_hull_meV_per_atom": 38, "cohesive_energy_eV_per_atom": 5.96, "band_gap_eV": 0.0, "states_at_fermi_level_per_eV_per_atom": 1.31, "unenhanced_sommerfeld_coefficient_mJ_per_K2_per_mol_of_atoms": 3.09, "density_g_per_cm3": 7.62, "volume_Å3_per_atom": 17.8, "magnetic_order": "antiferromagnetic", "kind_of_order_is_decided_in_this_method": true, "net_moment_μB_per_formula_unit": 0.0, "dimensions_of_bonding": 3, "is_polar": false, "nearest_neighbours_Å": {"Nb–Nb": 2.85, "Ti–Nb": 2.85}, "neighbours": {"Ti": "12 Nb (8 at 2.85 and 4 at 3.29 Å) and 2 Ti at 3.29 Å", "Nb1": "10 Nb (8 at 2.85 and 2 at 3.29 Å) and 4 Ti at 3.29 Å", "Nb2": "4 Ti at 2.85 Å and 10 Nb (4 at 2.85 and 6 at 3.29 Å)"}, "lowest_mixture_of_other_formulas": [{"formula": "Nb", "share_of_atoms": 0.75}, {"formula": "Ti", "share_of_atoms": 0.25}], "energy_above_that_mixture_meV_per_atom": 38}, "measured": ["Measured on Ti0.25Nb0.75 (alloy, Im-3m): Sommerfeld coefficient 10.4 mJ/(K²·mol of atoms) (normal state, low-temperature specific heat).", "Measured on Ti0.25Nb0.75 (alloy, Im-3m): Sommerfeld coefficient 10.22 mJ/(K²·mol of atoms) (low-temperature specific heat).", "Measured on Ti0.25Nb0.75 (alloy, Im-3m): Sommerfeld coefficient 10.4 mJ/(K²·mol of atoms) (low-temperature specific heat)."], "notes_on_the_results": {"notes": ["Another structure of this formula, one from OQMD in space group Fm-3m, lies 5 meV per atom above the crystal, which counts as a tie, and has nearly the same volume.", "DFT often gives a metal weak moments that the real one lacks, so this one's may not be real.", "In its magnetic order, a distortion strains the crystal by up to 1.0%, which is averaged out in the structure that is given."]}, "run_times": {"relaxation_and_ground_state": ["The learned potential PET-MAD, first guess at the structure, which DFT may not use (4 atoms): 12 s on 4 vCPUs (AMD EPYC).", "r²SCAN single point, 13 runs: from 3 s (4 atoms, 175 k-points, spin-polarised) to 2.2 min (8 atoms, 1,536 k-points, spin-polarised) on 4 vCPUs, summing to 4.2 min.", "r²SCAN relaxation, 5 runs (4 atoms): from 8 s (504 k-points, spin-polarised, 4 steps) to 33 s (3,072 k-points, 6 steps) on 4 vCPUs, summing to 72 s.", "r²SCAN relaxation, 2 runs (5 steps): 3 s (4 atoms, 2,744 k-points) and 4 s (8 atoms, 256 k-points, spin-polarised) on one H100 GPU.", "r²SCAN relaxation, 2 runs (4 atoms, 3,072 k-points, spin-polarised): 15 s (5 steps) and 18 s (4 steps) on 16 vCPUs (Intel Xeon).", "r²SCAN single point with band energies (8 atoms, 1,536 k-points, bands at 260 k-points, spin-polarised): 56 s on 16 vCPUs (Intel Xeon).", "Together these used 46 vCPU-minutes and 7 s of an H100."]}}